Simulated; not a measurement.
{"formula": "FePt2O6", "space_group": "P-31m", "property": "lattice thermal conductivity", "of": {"temperature_K": 600}, "method": {"name": "the phonons' Boltzmann equation with three-phonon, four-phonon and isotope scattering but none by electrons or spins, and wave-like tunnelling between branches, on forces from r²SCAN", "program": "The DFT code, phono3py 4.13 and FourPhonon 1.3, with our own scripts for the force constants", "known_error": "In our test on six metals, against the lattice's part in published calculations that have the electrons' scattering, three came within 15% and three were about 2 to 4 times too high, and four carbides and nitrides that we checked for their high values were 4 to 9 times too high."}, "notes": ["The crystal is taken as perfectly ordered, and any mixing of its elements on one kind of site, as in a solid solution, would usually lower the conductivity, and greatly if their masses differ widely.", "The conductivity is a mean over directions, for the perfect lattice as it is at 0 K, whether or not that survives to this temperature.", "The force constants were fitted to the forces in 52 randomly displaced supercells, without the long-range forces of Born charges, which need a gap.", "In r²SCAN the crystal has no gap, or one of under 0.1 eV. Heat that electrons carry, which is most of a good metal's, is left out, and so is their scattering of phonons. In our test, InAs, InSb and black phosphorus, whose calculated gaps are under 0.1 eV, came within 13% of their measured conductivities. Cu, TiC and θ-TaN came within 15% of the lattice's part in published calculations that have that scattering, but W was 4 times as high. Al was about 2 to 3.5 times as high as published even without it. TiN, HfN, TaC and NbC, which were checked for their high values, were 4 to 9 times as high as published lattice parts.", "The strongest bonds set the cubic forces' share, which says little of a loosely held atom.", "The carriers' medians are weighted by the heat that each mode carries, and that of the free path needn't be the product of the other two. These medians follow whichever modes still carry the heat, so more scattering can raise them.", "Branches are counted from the lowest at each wavevector.", "The phonons' mesh has 1,053 wavevectors, and a listed mode's share of the heat is that of all its equivalent wavevectors together. The modes nearest Γ also stand for the longer waves that the mesh misses, so their shares, and those of the lowest frequencies, depend on the mesh.", "Tunnelling between branches is in the conductivity, and is left out of the shares of the heat and of the medians.", "The heat capacity and the diffusivity too are the vibrations' alone.", "The supercells' electrons are smeared by 0.2 eV, which weakens any anomaly that comes from the Fermi surface.", "Wavevectors q are in the reciprocal axes of the conventional cell.", "The values leave out spin–orbit coupling.", "The remaining notes are on the crystal's structure and ground state.", "Without a U, r²SCAN can turn an insulating oxide or halide with moments into a metal.", "r²SCAN can give a metal moments that are too large, or that the real one lacks, and can choose the wrong order."], "caution": "Some of these results are doubtful; see the notes after them.", "structure": {"cell": {"a": 5.107, "c": 4.249}, "sites": [["Fe", "1a", 0, 0, 0], ["Pt", "2d", "1/3", "2/3", 0.5], ["O", "6k", 0.34, 0, 0.251]], "relaxed_in": "r²SCAN", "starting_structure": "a calculated one from the Alexandria database"}, "values": {"conductivity_W_per_m_K": 4.6, "conductivity_by_axis_W_per_m_K": {"a": 5.3, "b": 5.3, "c": 3.1}, "isotopically_pure_conductivity_W_per_m_K": 4.6, "conductivity_in_100_nm_grains_W_per_m_K": 3.9, "conductivity_by_axis_within_one_100_nm_grain_W_per_m_K": {"a": 4.6, "b": 4.6, "c": 2.6}, "frequency_below_which_heat_is_carried_in_100_nm_grains_cm-1": {"50%": 100, "90%": 330}, "percent_of_heat_by_the_lowest_three_branches_in_100_nm_grains": 66, "lattice_thermal_diffusivity_mm2_per_s": 1.3, "isochoric_heat_capacity_MJ_per_m3_K": 3.58, "heat_carriers": {"median_free_path_nm": 11, "median_speed_km_per_s": 2.4, "median_lifetime_ps": 4.3, "percent_of_heat_capacity_that_carries_half_the_heat": 2.6}, "frequency_below_which_heat_is_carried_cm-1": {"50%": 93, "90%": 313}, "percent_of_heat_by_frequency_cm-1": {"0 to 100": 56, "100 to 200": 28, "200 to 300": 4, "300 to 400": 5, "400 to 500": 0, "500 to 600": 5}, "percent_of_heat_by_branch": {"1": 22, "2": 20, "3": 28, "4": 9, "5": 3, "6": 1, "7 to 27": 17}, "modes_that_carry_the_most_heat": [{"branch": 3, "at": "q = (1/9, 0, 0)", "equivalent_wavevectors": 6, "frequency_cm-1": 50, "speed_km_per_s": 5.8, "lifetime_ps": 9.8, "percent_of_heat": 3.8}, {"branch": 3, "at": "q = (1/9, 0, 1/13)", "equivalent_wavevectors": 12, "frequency_cm-1": 59, "speed_km_per_s": 5.5, "lifetime_ps": 5.3, "percent_of_heat": 2.9}, {"branch": 3, "at": "q = (0, 0, 1/13)", "equivalent_wavevectors": 2, "frequency_cm-1": 28, "speed_km_per_s": 4.6, "lifetime_ps": 45, "percent_of_heat": 2.5}, {"branch": 1, "at": "q = (1/9, 0, 1/13)", "equivalent_wavevectors": 12, "frequency_cm-1": 27, "speed_km_per_s": 2.8, "lifetime_ps": 15, "percent_of_heat": 2.1}, {"branch": 2, "at": "q = (1/9, 0, 0)", "equivalent_wavevectors": 6, "frequency_cm-1": 30, "speed_km_per_s": 3.5, "lifetime_ps": 12, "percent_of_heat": 1.7}, {"branch": 2, "at": "q = (1/9, 0, 1/13)", "equivalent_wavevectors": 12, "frequency_cm-1": 31, "speed_km_per_s": 3.2, "lifetime_ps": 7.8, "percent_of_heat": 1.5}, {"branch": 1, "at": "q = (2/9, −1/9, 2/13)", "equivalent_wavevectors": 6, "frequency_cm-1": 51, "speed_km_per_s": 3.0, "lifetime_ps": 22, "percent_of_heat": 1.3}, {"branch": 3, "at": "q = (1/9, 1/9, 0)", "equivalent_wavevectors": 6, "frequency_cm-1": 85, "speed_km_per_s": 5.4, "lifetime_ps": 5.4, "percent_of_heat": 1.3}], "heat_capacity_weighted_anharmonic_linewidth_percent_of_frequency": 2.6, "cubic_forces_at_classical_thermal_displacements_percent_of_harmonic": 18, "four_phonon_percent_of_heat_carrying_phonons_scattering": 14, "tunnelling_percent_of_conductivity": 7}, "ground_state": {"method": "r²SCAN", "program": "dft", "energy_above_hull_meV_per_atom": 101, "magnetic_order": "ferrimagnetic"}, "notes_on_the_results": {"notes": ["The forces are those of the ferrimagnetic state that was calculated, at 0 K. Its spins then have less symmetry than the crystal, so the fit averages the force constants over their domains, and misses the harmonic forces by 2.3%. Heat that the spins carry is left out, and so is their scattering of phonons. That scattering would lower the lattice's part, above all where the spins are disordered.", "The conductivity would be 19% higher without four-phonon scattering, and unchanged in the relaxation-time approximation.", "Our own correction for the longest sound waves, which phono3py's mesh samples poorly, gives 7% of the conductivity.", "The grains' walls are taken to scatter every phonon. The conductivity in grains includes 0.33 W/(m K) of tunnelling, which was calculated again with the walls' scattering added to the modes' widths. The values by axis within one grain include tunnelling.", "Tunnelling isn't calculated again for the mean values without four-phonon scattering and with one isotope of each element, but is held at 0.33 W/(m K).", "By the fitted force constants, the lowest optical mode at Γ is 162 cm⁻¹, moving the atoms mostly along c, with 93% of its kinetic energy on Pt; and the lowest mode of the waves that double the cell, at A, is 84 cm⁻¹, moving the atoms mostly perpendicular to c, with 84% of its kinetic energy on Pt and 16% on O. A mode can be low because its atoms are heavy, so these shares needn't show which atom is held most loosely.", "A separate calculation of its harmonic spectrum, by frozen waves, found no imaginary mode at its own wavevectors.", "The remaining notes are on the crystal's structure and ground state.", "The Fe ions lie on a symmetry axis and, by a rough count from the net moment, may have their d level partly filled. Uniform strains that split it led to no clearly lower state, but no run started from a Jahn–Teller distortion that alternates from ion to ion. So r²SCAN could have missed a gap that needs such a distortion, or an order of the orbitals or charges.", "Spin–orbit coupling takes the ground state's density of states at the Fermi level from 0.43 to 0.65 per eV per atom. So large a change may come from a sharp peak, and is then unreliable."]}, "run_times": {"this_property": ["Drawing of randomly displaced supercells: 2 s on 4 vCPUs (AMD EPYC).", "r²SCAN single point, 56 runs (spin-polarised): from 47 s (54 atoms, 3×3×3 k-mesh) to 6.8 min (90 atoms, 30 k-points) on 16 vCPUs, summing to 2.4 h.", "phono3py and FourPhonon, phonon Boltzmann transport with three-phonon scattering and randomly sampled four-phonon processes, after a fit of force constants to given forces (9 atoms, 1,053 three-phonon q-points): 3.2 min on 16 vCPUs (AMD EPYC).", "Together these used 39 vCPU-hours."]}}